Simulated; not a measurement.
{"formula": "Se2O5", "space_group": "P2_1/c", "property": "Seebeck coefficient against doping and temperature", "of": {"carriers": "electrons"}, "method": {"name": "Boltzmann equation at a constant relaxation time, on HSE06's bands with spin–orbit coupling, as our own script fitted them to its levels and r²SCAN's", "program": "The DFT code and BoltzTraP2 26.3.1", "known_error": "In our only tests with gaps over 1 eV in r²SCAN, on three oxides and TiCoSb, whose gaps reach 2.2 eV, it fell short of all 14 measured coefficients, typically by a third. Our checks add no k-points between the lines that a note describes, so a value can occasionally be off by several times what they show, above all where many bands cross near an edge, as in a supercell."}, "notes": ["Each mass is that of one parabolic band with as many electrons and the same conductivity or Seebeck coefficient.", "The values without an axis are for grains of all orientations side by side. In so low a symmetry the axes are the conductivity's principal ones, which are found anew at each doping and temperature.", "While one sign of carrier conducts, the coefficient depends on how the relaxation time changes with energy, and not on its length. The second set of values has scattering in proportion to the density of states, which in doped crystals missed measurements by more, nearly always falling short, and sometimes had the wrong sign.", "Doping only moves the Fermi level in the static crystal's bands, which is crude at 10²¹ per cm³. Phonon drag and polarons are left out, and whether the crystal can be so doped or so heated isn't calculated.", "The remaining notes are on the crystal's structure and ground state.", "The gap in r²SCAN+rVV10 is typically 20 to 30% too narrow, by our tests."], "caution": "Some of these results are doubtful; see the notes after them.", "structure": {"cell": {"a": 4.494, "b": 6.956, "c": 13.59, "beta": 92.37}, "sites": [["Se", "4e", 0.0015, 0.2033, 0.1291], ["Se", "4e", 0.1483, 0.2483, 0.8618], ["O", "4e", 0.2082, 0.6098, 0.8777], ["O", "4e", 0.2073, 0.154, 0.0384], ["O", "4e", 0.2062, 0.7567, 0.6408], ["O", "4e", 0.2332, 0.5167, 0.3446], ["O", "4e", 0.2476, 0.2103, 0.2294]], "relaxed_in": "r²SCAN+rVV10", "starting_structure": "a measured one from the Crystallography Open Database"}, "values": {"net_doping_per_cm3": [1e+18, 1e+19, 1e+20, 1e+21], "seebeck_coefficient_microvolt_per_K": {"300 K": [-661, -463, -268, -95], "600 K": [-737, -539, -341, -150], "900 K": [-776, -578, -379, -184]}, "seebeck_coefficient_with_scattering_by_density_of_states_microvolt_per_K": {"300 K": [-610, -413, -224, -78], "600 K": [-707, -509, -313, -134], "900 K": [-755, -557, -360, -170]}, "seebeck_coefficient_by_axis_microvolt_per_K": {"best conducting": {"300 K": [-655, -457, -261, -85], "600 K": [-726, -527, -330, -138], "900 K": [-761, -563, -364, -168]}, "second": {"300 K": [-672, -474, -282, -110], "600 K": [-756, -558, -361, -167], "900 K": [-798, -600, -401, -205]}, "third": {"300 K": [-653, -455, -259, -74], "600 K": [-706, -508, -309, -107], "900 K": [-730, -532, -333, -129]}}, "conductivity_over_relaxation_time_1e18_per_ohm_m_s": {"300 K": [0.024, 0.24, 2.4, 23], "600 K": [0.022, 0.22, 2.2, 21], "900 K": [0.021, 0.21, 2.1, 20]}, "conductivity_over_relaxation_time_by_axis_1e18_per_ohm_m_s": {"best conducting": {"300 K": [0.042, 0.42, 4.1, 36], "600 K": [0.036, 0.36, 3.6, 33], "900 K": [0.032, 0.32, 3.2, 30]}, "second": {"300 K": [0.025, 0.25, 2.5, 28], "600 K": [0.027, 0.27, 2.7, 28], "900 K": [0.028, 0.28, 2.8, 29]}, "third": {"300 K": [0.0046, 0.046, 0.46, 3.9], "600 K": [0.0037, 0.037, 0.37, 3.1], "900 K": [0.0029, 0.029, 0.29, 2.4]}}, "fermi_level_above_the_conduction_band_bottom_eV": {"300 K": [-0.13, -0.07, -0.01, 0.09], "600 K": [-0.32, -0.2, -0.08, 0.07], "900 K": [-0.52, -0.35, -0.17, 0.04]}, "conductivity_mass_in_electron_masses": {"300 K": [1.2, 1.2, 1.2, 1.2], "600 K": [1.3, 1.3, 1.3, 1.3], "900 K": [1.3, 1.3, 1.3, 1.4]}, "seebeck_mass_in_electron_masses": {"300 K": [3.7, 3.7, 3.7, 3.4], "600 K": [3.3, 3.3, 3.3, 3.0], "900 K": [3.0, 3.0, 3.0, 2.8]}, "highest_power_factor_over_relaxation_time_1e10_W_per_m_K2_s": {"300 K": 24, "600 K": 48, "900 K": 69}, "doping_at_that_power_factor_per_cm3": {"300 K": 4e+20, "600 K": 8e+20, "900 K": 1e+21}, "seebeck_coefficient_at_that_power_factor_microvolt_per_K": {"300 K": -151, "600 K": -168, "900 K": -184}, "gap_of_these_bands_eV": 4.67}, "ground_state": {"method": "r²SCAN+rVV10", "program": "dft", "energy_above_hull_meV_per_atom": 81, "magnetic_order": "none"}, "notes_on_the_results": {"notes": ["The bands are r²SCAN's, corrected by a fit to HSE06's own levels at 38 k-points. Near the edges the fit misses a point that is left out of it by about 5 meV, on average.", "The bands have a gap of 4.67 eV, against a gap of 3.65 eV in r²SCAN with spin–orbit coupling.", "The sums count the calculated bands' states within 1.2 eV of the band edges, with BoltzTraP2's limit on the Fermi function's argument (fd._FD_XMAX) set to 60. For the second set, our script finds the mean squared velocity at each energy in bins of 0.005 meV, on up to eight randomly shifted k-meshes.", "BoltzTraP2 interpolated the bands from 2,103 k-points that symmetry leaves distinct, and misses further points near the edges by about 1 meV. The crystal's lattice planes lie up to 13.6 Å apart, so each k-point near a band edge was put on a line of 16 across the zone, at right angles to those planes. As a check, the sums were repeated with lines of half as many, and with a Fourier series that is smoother from one line to the next, each time with other random shifts. That changes the given tables of Seebeck coefficients and conductivities by 4% or less, with a coefficient's size taken as at least 86 μV/K and at most 500.", "The highest power factor is sought among the dopings of 10¹⁷ to 10²¹ per cm³ that give the coefficient the carriers' own sign, and leave the Fermi level within 0.5 eV of the gap. At 900 K it is still rising at one of those limits.", "The remaining notes are on the crystal's structure and ground state.", "Learned potentials relaxed some other structures of this formula and put them higher, and DFT didn't calculate them, so one may still be lower."]}, "run_times": {"this_property": ["r²SCAN single point, 2 runs (28 atoms): 18 s (24 k-points) and 27 s (96 k-points) on 4 vCPUs (Intel Xeon 6975P-C).", "r²SCAN single point with band energies (28 atoms, 24 k-points, bands at 59 k-points): 3 s on one H100 GPU.", "r²SCAN single point with band energies, 3 runs (28 atoms, 24 k-points): from 24 s (bands at 23 k-points) to 43 s (bands at 15 k-points) on 4 vCPUs (Intel Xeon), summing to 96 s.", "r²SCAN+SOC single point with band energies, 37 runs (28 atoms, 24 k-points): from 22 s (bands at 8 k-points) to 5.5 min (bands at 63 k-points) on 16 vCPUs, summing to 74 min.", "Gaussian-process model of a hybrid's correction to the bands, 3 runs: 4 to 5 s each on 4 vCPUs, summing to 13 s.", "HSE06+SOC single point with band energies, 5 runs (28 atoms, 18 k-points, bands at 6 k-points, light settings): 4.2 to 5.2 min each on 16 vCPUs (AMD EPYC), summing to 24 min.", "BoltzTraP2, band interpolation and Boltzmann transport, 3 runs (28 atoms, 24 bands): from 71 s (1,119 irreducible k-points) to 88 s (2,103 irreducible k-points) on 4 vCPUs (AMD EPYC), summing to 3.9 min.", "Together these used 27 vCPU-hours and 3 s of an H100."]}}